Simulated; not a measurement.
{"formula": "RhGa4Al", "space_group": "I4/mcm", "property": "electron–phonon coupling and superconductivity", "method": {"name": "Harmonic phonons and their coupling to the electrons by linear response in r²SCAN, without spin–orbit coupling, and then the isotropic Eliashberg equations, with an assumed μ* of 0.13, the conventional value (arXiv:cond-mat/9604124), which we take at the phonons' root mean square energy", "program": "dft", "known_error": "In our tests on 39 superconductors it gave 0.3 to 5.5 times the measured transition temperature, and typically 1.3 times, on 20 its λ was typically 1.5 times the value inferred from experiment, and a few metals that hardly superconduct, or don't, got transitions of up to 12 K."}, "notes": ["The mesh of phonons stands for a supercell 13 Å wide. The electrons' smearing of 0.4 eV, with which the phonons were calculated, can hide a weak charge-density wave. For the sums over the Fermi surface, the phonons and their coupling were interpolated onto a much denser mesh.", "Our own script gets the gap at 0 K, which is Δ and not 2Δ, from the isotropic transition by Mitrović's fit, the coherence length from that gap, and the penetration depth from λ and the plasma energy, as means over directions for a crystal without defects."], "values": {"electron_phonon_coupling_lambda": 0.84, "lambda_by_the_element_that_moves": {"Rh": 0.12, "Ga": 0.63, "Al": 0.09}, "three_lowest_branches_share_of_lambda_percent": 20, "most_strongly_coupled_share_of_the_zone_that_gives_half_of_lambda_percent": 46, "superconducting_temperature_K": 6.2, "superconducting_temperature_at_other_mu_star_K": {"0.10": 7.8, "0.16": 4.7}, "superconducting_temperature_anisotropic_K": 6.3, "superconducting_temperature_by_mcmillans_formula_K": 6.5, "superconducting_temperature_by_allen_and_dynes_formula_K": 6.8, "superconducting_gap_meV": 0.98, "gap_spread_percent": 36, "london_penetration_depth_nm": 65, "coherence_length_nm": 60, "sommerfeld_coefficient_with_phonon_enhancement_mJ_per_K2_per_mol_of_formula_units": 10, "states_of_both_spins_at_fermi_level_per_eV_per_atom": 0.39, "plasma_energy_eV": 4.1, "root_mean_square_fermi_speed_1e6_m_per_s": 0.52, "coupling_weighted_logarithmic_mean_phonon_energy_meV": 13, "coupling_weighted_root_mean_square_phonon_energy_meV": 16, "lambda_times_mean_square_phonon_energy_meV2": 220, "phonon_energy_below_which_half_of_lambda_lies_meV": 14, "highest_phonon_energy_meV": 53}, "structure": {"cell": {"a": 6.41, "c": 9.614}, "sites": [["Rh", "4a", 0, 0, 0.25], ["Ga", "16l", 0.1502, 0.6502, 0.1418], ["Al", "4c", 0, 0, 0]], "relaxed_in": "r²SCAN", "starting_structure": "a guess, made by putting other elements into another crystal's structure, and relaxing or resizing it with learned potentials"}, "ground_state": {"method": "r²SCAN", "program": "dft", "energy_above_hull_meV_per_atom": 27, "magnetic_order": "none"}, "notes_on_the_results": {"notes": ["The anisotropic transition temperature is from equations that let the gap vary over the Fermi surface, and follow the density of states away from the Fermi level. At a quarter of that temperature, the middle 90% of the states at the Fermi level have gaps of 0.76 to 1.12 meV, a spread of 36% of their mean.", "With an eighth of the points on the mesh for the Fermi surface, λ comes out within 1%, and the transition within 0.1 K. The full mesh's density of states is within 3% of the converged one. The phonons' own mesh wasn't refined."]}, "run_times": {"this_property": ["r²SCAN single point, 2 runs (12 atoms): 11 s (75 k-points) and 21 s (432 k-points) on 4 vCPUs (Intel Xeon).", "r²SCAN relaxation, 2 runs (12 atoms, 5 steps): 7 s (200 k-points) and 25 s (432 k-points) on 16 vCPUs (Intel Xeon).", "r²SCAN DFPT electron–phonon coupling with its ground state, Boltzmann resistivity and Eliashberg equations (12 atoms, 6×6×6 k-mesh, 2×2×2 q-mesh, 14×14×14 fine k- and q-mesh): 28 min on 60 vCPUs (Intel Xeon).", "Together these used 28 vCPU-hours."]}}